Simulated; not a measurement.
{"formula": "ZnTeF6", "space_group": "R-3", "property": "band gap", "method": {"name": "HSE06, without phonons or spin–orbit coupling, but for the values that name the coupling", "program": "dft", "known_error": "In our tests on ten ionic halides to which it gave 4 to 6 eV, HSE06 was 1.1 to 2.6 eV narrower than the measured band gap."}, "notes": ["The change that spin–orbit coupling makes to the gap is from HSE06 made self-consistent with it.", "Coordinates of k are in the reciprocal axes of the conventional cell."], "structure": {"cell": {"a": 5.262, "c": 14.37}, "sites": [["Zn", "3a", 0, 0, 0], ["Te", "3b", 0, 0, 0.5], ["F", "18f", 0.0064, 0.3725, 0.749]], "relaxed_in": "r²SCAN", "starting_structure": "a calculated one, made by putting other elements into a structure from the Materials Project or the Crystallography Open Database and relaxing it with the learned potential PET-OMat"}, "values": {"band_gap_eV": 4.9, "gap_type": "indirect", "valence_top_at": "zone-boundary point k = (0, 0.5, 1)", "conduction_bottom_at": "zone-boundary point k = (0.5, 0, 0.5)", "least_direct_gap_eV": 5.38, "least_direct_gap_at": "zone-boundary point k = (0, 0, 1.5)", "band_gap_with_spin_orbit_eV": 4.76, "least_direct_gap_with_spin_orbit_eV": 5.26}, "ground_state": {"method": "r²SCAN", "program": "dft", "energy_above_hull_meV_per_atom": 103, "band_gap_eV": 3.91, "band_gap_with_spin_orbit_eV": 3.78, "magnetic_order": "none"}, "run_times": {"this_property": ["HSE06 single point with band energies, 2 runs (8 atoms): 10 s (4×4×4 k-mesh, bands at 1 k-point) and 11 s (50 k-points, bands at 2 k-points) on 16 vCPUs (AMD EPYC).", "HSE06+SOC single point with band energies (8 atoms, 50 k-points, bands at 2 k-points): 50 s on 16 vCPUs (AMD EPYC).", "Together these used 19 vCPU-minutes."]}}